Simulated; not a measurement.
{"material": "AlN with B on 8.33% of the cation sites, with the dopants in quasi-random arrangement 4, stress-free", "wanted": "its permittivity, stiffness and piezoelectric constants", "series": ["AlN with 4 B on cation sites, in a cell of 48 formula units, stress-free: the dopants' arrangement changes", "AlN with 4 X on cation sites, in a cell of 48 formula units, with the dopants in quasi-random arrangement 4, stress-free: the element X changes", "AlN with n B on cation sites, in a cell of 48 formula units, with the dopants in quasi-random arrangement 4, stress-free: the number n changes"], "method": "Plane-wave PAW DFT in our DFT code, at 0 K, in a neutral periodic cell of 48 formula units, Al44B4N48, with a smooth cutoff centred at 570 eV (510 in HSE06). Structures were searched with the learned potential PET-MAD, and relaxed on the forces of r²SCAN+rVV10. The cations are in one fixed quasi-random arrangement. The cell's a and c are relaxed, and it keeps its hexagonal shape. Values in r²SCAN, PBEsol, LDA and HSE06 are each relaxed again in that functional, on its own lattice. Gaps are between the last filled and the first empty level on four k-points that include Γ, after a search for lower electronic states. Optical permittivities and Born charges are by perturbation theory, on k-points that our DFT code refines. The ions' harmonic response, the stiffness and the Berry phases are by finite differences on the k-point (¼, ¼, ¼), and in HSE06 on those four points.", "definitions": "Permittivities are relative and at fixed strain, stiffnesses are at fixed field, and piezoelectric constants are the proper ones. All are those of one domain, with no part from moving walls, hopping defects or a change of phase. Axis 3 is c, from a cation to the anion that it bonds along c, and the tensors are averaged about it. d33f = e33/C33 and e31f = e31 − e33·C13/C33 are a clamped film's, kt² = e33²/(e33² + ε₀·ε33·C33), and the sound speed is the longitudinal one at open circuit. The effective polar frequency is that at which one vibration with all the Born charges' strength would give the ions' part of the permittivity. The shifts are means along axis 3, for a field or a strain along it, and linearity is tested only there. Coordinations are Hoppe's effective ones.", "known_errors": ["Mean errors of r²SCAN+rVV10 against measurements at room temperature, with marks that were set beforehand: undoped wurtzites' stiffness, 5% on 15 values (mark 10%); undoped wurtzites' piezoelectric constants, 17% on 6 values (mark 20%); undoped wurtzites' static permittivity, 8% on 5 values (mark 15%); AlScN's stiffness, 5% on 14 values (mark 10%) and 8% on 6 changes with doping (mark 50%); AlScN's piezoelectric constants e, 10% on 11 values (mark 20%) and 22% on 2 changes with doping (mark 50%); AlScN's piezoelectric constants d, 13% on 7 values (mark 30%); d33 in wurtzite alloys other than AlScN, 57% on 4 values (mark 30%), which misses; their gain in d33, 37% on 6 changes with doping (mark 50%); AlN alloys' coupling, 36% on 7 values (mark 30%) and 65% on 2 changes with doping (mark 50%), which misses; AlN alloys' sound speed, 6% on 5 values (mark 7%) and 20% on 3 changes with doping (mark 50%); AlN alloys' static permittivity, 19% on 8 values (mark 20%); wurtzites' optical permittivity, 12% on 11 values (mark 10%) and 37% on 5 changes with doping (mark 50%), which misses.", "For AlN and its alloys alone, the sizes were off by these amounts: static permittivity −35 to +15% (9 values); constants e −13 to +24% (14 values); constants d −22 to +28% (9 values); coupling −4 to +94% (7 values); stiffness −16 to +14% (19 values); optical permittivity −6 to −3% (3 values).", "Most alloys' measured values are films' or resonators', and laboratories differ by up to about half, so that error may not all be the method's. Strained films, GaN's piezoelectric constants and hosts other than AlN, GaN and ZnO weren't checked against measurements.", "Against denser k-meshes, in three alloys, the semilocal permittivities, stiffnesses and e33 moved by 0.2% at most, and the shears' e by under 2%.", "In 8 polar cells VASP, along our DFT code's patterns of shifts, differed on average by 12.6% in the ions' part of ε33, 1.2% in e33 and 0.3% in C33.", "In 12 nitride alloys, the standard deviation between two or three quasi-random arrangements was 0 to 8% in e33, 1 to 12% in d33f and 0 to 5% in ε33."], "phases": {"wurtzite": {"static_permittivity_33": {"r²SCAN+rVV10": 9.57, "r²SCAN": 9.61, "PBEsol": 10.14, "LDA": 9.85, "HSE06": 9.48}, "static_permittivity_11": {"r²SCAN+rVV10": 8.32, "r²SCAN": 8.37, "PBEsol": 8.69, "LDA": 8.46, "HSE06": 8.17}, "optical_permittivity_33": {"r²SCAN+rVV10": 4.45, "r²SCAN": 4.43, "PBEsol": 4.84, "LDA": 4.74, "HSE06": 4.37}, "optical_permittivity_11": {"r²SCAN+rVV10": 4.27, "r²SCAN": 4.25, "PBEsol": 4.62, "LDA": 4.53, "HSE06": 4.2}, "e33_C_per_m2": {"r²SCAN+rVV10": 1.4, "r²SCAN": 1.34, "PBEsol": 1.51, "LDA": 1.58, "HSE06": 1.45}, "e31_C_per_m2": {"r²SCAN+rVV10": -0.53, "r²SCAN": -0.51, "PBEsol": -0.59, "LDA": -0.62, "HSE06": -0.55}, "e15_C_per_m2": {"r²SCAN+rVV10": -0.21, "r²SCAN": -0.19, "PBEsol": -0.27, "LDA": -0.3, "HSE06": -0.24}, "d33_pm_per_V": {"r²SCAN+rVV10": 4.6, "r²SCAN": 4.4, "PBEsol": 5.5, "LDA": 5.5, "HSE06": 4.8}, "d31_pm_per_V": {"r²SCAN+rVV10": -1.8, "r²SCAN": -1.8, "PBEsol": -2.3, "LDA": -2.3, "HSE06": -2.0}, "d15_pm_per_V": {"r²SCAN+rVV10": -1.7, "r²SCAN": -1.5, "PBEsol": -2.4, "LDA": -2.5, "HSE06": -1.9}, "d33f_pm_per_V": {"r²SCAN+rVV10": 3.51, "r²SCAN": 3.39, "PBEsol": 4.11, "LDA": 4.09, "HSE06": 3.66}, "e31f_C_per_m2": {"r²SCAN+rVV10": -0.93, "r²SCAN": -0.88, "PBEsol": -1.05, "LDA": -1.11, "HSE06": -0.97}, "thickness_coupling_kt2_percent": {"r²SCAN+rVV10": 5.5, "r²SCAN": 5.1, "PBEsol": 6.5, "LDA": 6.9, "HSE06": 5.9}, "C33_GPa": {"r²SCAN+rVV10": 397, "r²SCAN": 396, "PBEsol": 369, "LDA": 386, "HSE06": 396}, "C11_GPa": {"r²SCAN+rVV10": 421, "r²SCAN": 419, "PBEsol": 392, "LDA": 411, "HSE06": 421}, "C12_GPa": {"r²SCAN+rVV10": 144, "r²SCAN": 141, "PBEsol": 140, "LDA": 148, "HSE06": 145}, "C13_GPa": {"r²SCAN+rVV10": 113, "r²SCAN": 111, "PBEsol": 112, "LDA": 118, "HSE06": 115}, "C44_GPa": {"r²SCAN+rVV10": 127, "r²SCAN": 127, "PBEsol": 116, "LDA": 121, "HSE06": 128}, "sound_speed_along_c_km_per_s": {"r²SCAN+rVV10": 11.28, "r²SCAN": 11.26, "PBEsol": 10.96, "LDA": 11.11, "HSE06": 11.27}, "gap_eV": {"r²SCAN+rVV10": 4.95, "r²SCAN": 4.96, "PBEsol": 4.18, "LDA": 4.47, "HSE06": 5.7}, "lattice_constants_A": {"r²SCAN+rVV10": [3.061, 4.907], "r²SCAN": [3.065, 4.913], "PBEsol": [3.069, 4.916], "LDA": [3.046, 4.878], "HSE06": [3.061, 4.901]}, "what_explains_them_in_r²SCAN+rVV10": {"c_over_a": 1.603, "mean_u": 0.3813, "least_and_most_buckling_of_a_column_A": [0.53, 0.72], "volume_per_cation_site_A3": 19.92, "density_g_per_cm3": 3.305, "by_element": {"Al": {"coordination": 4.0, "bond_A": 1.882, "bader_charge_e": 2.5, "born_charge_11_33_e": [2.53, 2.7], "shift_against_N_pm_per_MV_per_cm": 0.21, "shift_against_N_pm_per_percent_of_strain": 0.95}, "B": {"coordination": 3.9, "bond_A": 1.663, "bader_charge_e": 2.18, "born_charge_11_33_e": [2.34, 2.33], "shift_against_N_pm_per_MV_per_cm": 0.22, "shift_against_N_pm_per_percent_of_strain": -0.29}, "N": {"coordination": 3.8, "bond_A": 1.852, "bader_charge_e": -2.47, "born_charge_11_33_e": [-2.52, -2.67]}}, "largest_shear_stress_that_the_held_shape_leaves_GPa": 0.4, "effective_polar_frequency_11_33_per_cm": [660, 621], "ions'_part_of_the_permittivity_33": {"linear": 5.12, "between fields of ±1 MV/cm": 5.12}, "with_the_ions_clamped": {"e33_C_per_m2": -0.45, "C33_GPa": 495}, "ions'_part_of_e33_C_per_m2": {"linear": 1.85, "between strains of ±0.5%": 1.85}}}}, "changes": {"from": "AlN with B on 8.33% of the cation sites, stress-free", "the wurtzite phase's static permittivity along c": {"r²SCAN+rVV10": -0.04, "r²SCAN": -0.04, "PBEsol": -0.04, "LDA": -0.04, "HSE06": -0.04, "methods_agree_on_the_sign": "too close to tell"}, "the wurtzite phase's e33, in C/m²": {"r²SCAN+rVV10": 0.01, "r²SCAN": 0.01, "PBEsol": 0.0, "LDA": 0.0, "HSE06": 0.01, "methods_agree_on_the_sign": "too close to tell"}, "the wurtzite phase's d33 with its plane clamped, in pm/V": {"r²SCAN+rVV10": 0.0, "r²SCAN": 0.01, "PBEsol": -0.01, "LDA": -0.01, "HSE06": 0.0, "methods_agree_on_the_sign": "too close to tell"}, "the wurtzite phase's thickness coupling kt², in %": {"r²SCAN+rVV10": 0.1, "r²SCAN": 0.1, "PBEsol": 0.0, "LDA": 0.0, "HSE06": 0.0, "methods_agree_on_the_sign": "too close to tell"}, "the wurtzite phase's C33, in GPa": {"r²SCAN+rVV10": 1, "r²SCAN": 2, "PBEsol": 2, "LDA": 1, "HSE06": 2, "methods_agree_on_the_sign": "too close to tell"}}, "r²SCAN+rVV10_structure_of_the_wurtzite_phase": {"cell_A": [[9.184, 0.0, 0.0], [0.0, 10.605, 0.0], [0.0, 0.0, 9.814]], "fractional_positions": {"Al": "0.0007 0.0011 0.0005; 0.1762 0.2548 0.0014; 0.0000 0.1666 0.2506; 0.1694 0.4176 0.2454; 0.9968 0.0008 0.5004; 0.1689 0.2513 0.5004; 0.0012 0.1674 0.7514; 0.1718 0.4194 0.7547; 0.0034 0.5019 0.0014; 0.1708 0.7452 0.9999; 0.9991 0.6676 0.2508; 0.1716 0.9151 0.2504; 0.9993 0.4994 0.5000; 0.1687 0.7490 0.5011; 0.9998 0.6673 0.7503; 0.1695 0.9173 0.7501; 0.3425 0.0001 0.0052; 0.3385 0.1637 0.2455; 0.4985 0.4152 0.2373; 0.3400 0.0011 0.4935; 0.5014 0.2457 0.4988; 0.3378 0.1676 0.7541; 0.4963 0.4137 0.7587; 0.4998 0.7496 0.0043; 0.3363 0.6701 0.2449; 0.3370 0.4991 0.4979; 0.5031 0.7548 0.4934; 0.3367 0.6623 0.7536; 0.5007 0.9167 0.7420; 0.6564 0.0025 0.0020; 0.8270 0.2501 0.0006; 0.6594 0.1598 0.2483; 0.8305 0.4155 0.2506; 0.8301 0.2432 0.5007; 0.6611 0.1657 0.7481; 0.8327 0.4156 0.7506; 0.6608 0.4972 0.0002; 0.8314 0.7535 0.9994; 0.6656 0.6714 0.2505; 0.8241 0.9188 0.2537; 0.6639 0.4976 0.4998; 0.8286 0.7542 0.5012; 0.6647 0.6664 0.7499; 0.8289 0.9200 0.7439", "B": "0.4943 0.2505 0.0055; 0.3329 0.4960 0.0069; 0.5063 0.9194 0.2545; 0.6656 0.0011 0.4957", "N": "0.9987 0.9985 0.1932; 0.1689 0.2479 0.1912; 0.0014 0.1673 0.4421; 0.1683 0.4185 0.4378; 0.0008 0.0000 0.6921; 0.1693 0.2514 0.6949; 0.0030 0.1707 0.9433; 0.1857 0.4272 0.9496; 0.9986 0.4993 0.1924; 0.1665 0.7493 0.1902; 0.9975 0.6694 0.4430; 0.1670 0.9164 0.4418; 0.0014 0.4989 0.6931; 0.1699 0.7487 0.6941; 0.9992 0.6691 0.9414; 0.1723 0.9175 0.9439; 0.3539 0.9898 0.2000; 0.5000 0.2487 0.1706; 0.3343 0.1678 0.4364; 0.5006 0.4117 0.4315; 0.3343 0.0021 0.6871; 0.4992 0.2515 0.6881; 0.3522 0.1736 0.9500; 0.4837 0.4068 0.9544; 0.3342 0.5024 0.1713; 0.5015 0.7703 0.1990; 0.3358 0.6667 0.4366; 0.5179 0.9254 0.4282; 0.3363 0.4989 0.6882; 0.4988 0.7498 0.6865; 0.3386 0.6456 0.9494; 0.4995 0.9132 0.9329; 0.6465 0.9903 0.1935; 0.8284 0.2460 0.1927; 0.6647 0.1477 0.4431; 0.8312 0.4125 0.4428; 0.6632 0.0008 0.6670; 0.8315 0.2475 0.6932; 0.6452 0.1761 0.9454; 0.8338 0.4171 0.9423; 0.6657 0.5035 0.1904; 0.8333 0.7530 0.1916; 0.6672 0.6651 0.4411; 0.8143 0.9272 0.4472; 0.6633 0.4979 0.6938; 0.8321 0.7508 0.6922; 0.6650 0.6657 0.9422; 0.8277 0.9240 0.9384"}}, "run_times": ["one phase's search with PET-MAD, and its r²SCAN+rVV10 relaxations in our DFT code, 2 runs (96 atoms): 137 to 211 s each on 8 vCPUs (AMD EPYC).", "r²SCAN+rVV10 relaxations and responses to fields and strains, for 1 phase, in our DFT code (96 atoms): 668 s on 16 vCPUs (AMD EPYC).", "the phases relaxed again in r²SCAN, in our DFT code, with steps from PET-MAD (96 atoms): 45 s on 8 vCPUs (AMD EPYC).", "r²SCAN relaxations and responses to fields and strains, for 1 phase, in our DFT code (96 atoms): 356 s on 16 vCPUs (AMD EPYC).", "the phases relaxed again in PBEsol, in our DFT code, with steps from PET-MAD (96 atoms): 41 s on 8 vCPUs (AMD EPYC).", "PBEsol relaxations and responses to fields and strains, for 1 phase, in our DFT code (96 atoms): 399 s on 16 vCPUs (AMD EPYC).", "the phases relaxed again in LDA, in our DFT code, with steps from PET-MAD (96 atoms): 37 s on 8 vCPUs (AMD EPYC).", "LDA relaxations and responses to fields and strains, for 1 phase, in our DFT code (96 atoms): 304 s on 16 vCPUs (AMD EPYC).", "HSE06 relaxations and responses to fields and strains, for 1 phase, in our DFT code (96 atoms): 99 s on one H200."]}